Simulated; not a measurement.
{"formula": "Ni6InSi", "space_group": "P4/mmm", "property": "orbital make-up of the electronic states", "method": {"name": "r²SCAN, with Löwdin's projections of the states", "program": "our DFT code", "known_error": "In our tests on 61 crystals, our DFT code and VASP agreed within 0.05 eV on a centre and 1 point on a share nine times in ten, but another choice of orbitals often changes a share by 10 to 60% of itself, and typically moves a centre by 0.1 eV, or by 0.3 for an early metal's d and 0.7 for a metal's p."}, "notes": ["Our DFT code projects the states on free atoms' orbitals, made orthogonal by Löwdin's method, and our own script averages over energy, so counts and shares are approximate.", "A shell's centre is the mean energy of the middle 80% of its filled states, over all its element's atoms, and its marks are the means around their 10% and 90% points. Its count includes its share of the bonds, so a formally empty shell has one too.", "Energies are from the Fermi level, and states are counted down to −12 eV, or −17 for In 5s, In 5p and Si 3p. A shell may have gaps between its marks, so its centre is a mean and needn't be a level. Weight in a distant band can pull a mark far out, and the centre too.", "Densities of states are of both spins, and are converged to about 5%, except beside narrow peaks and in dips. Those at the Fermi level are averaged over about 0.1 eV, so beside a steep edge they take in its tail.", "The rest of the states lies in shells that aren't named, such as most elements' outer s, or in no orbital, as between the atoms. Most metals' empty p shells aren't projected on, so their neighbours' counts and shares take in part of that weight.", "These states are calculated without spin–orbit coupling, which would split In 5p."], "caution": "The crystal's structure or ground state is in some doubt; see the notes after the results.", "values": {"filled_shells": {"Ni 3d": {"electrons_per_atom": 8.9, "centre_eV": -1.94, "lower_mark_eV": -3.9, "upper_mark_eV": -0.7}, "In 5s": {"electrons_per_atom": 1.3, "centre_eV": -6.67, "lower_mark_eV": -9.1, "upper_mark_eV": -2.2}, "In 5p": {"electrons_per_atom": 2.4, "centre_eV": -4.1, "lower_mark_eV": -7.6, "upper_mark_eV": -1.7}, "Si 3p": {"electrons_per_atom": 3.0, "centre_eV": -5.07, "lower_mark_eV": -7.3, "upper_mark_eV": -2.3}}, "states_at_the_fermi_level_per_eV_per_atom": 0.49, "mean_states_per_eV_per_atom_in_ranges_from_the_fermi_level": {"−1.5 to 0 eV": 2.02, "−0.3 to 0 eV": 0.74, "0 to 0.3 eV": 0.57, "0 to 1.5 eV": 0.44}, "shares_at_the_fermi_level_percent": {"Ni 3d": 83, "Si 3p": 4, "In 5p": 3, "In 5s": 3, "the rest": 7}, "states_at_the_fermi_level_per_eV_per_atom_of_its_element": {"Ni 3d": 0.54, "In 5s": 0.12, "In 5p": 0.12, "Si 3p": 0.17}}, "structure": {"cell": {"a": 3.603, "c": 7.099}, "sites": [["Ni", "1a", 0, 0, 0], ["Ni", "1b", 0, 0, 0.5], ["Ni", "4i", 0, 0.5, 0.2736], ["In", "1c", 0.5, 0.5, 0], ["Si", "1d", 0.5, 0.5, 0.5]], "relaxed_in": "r²SCAN", "starting_structure": "a calculated one, made by putting other elements into a structure from the Materials Project or the Crystallography Open Database and relaxing it with the learned potential PET-OMat"}, "ground_state": {"method": "r²SCAN", "program": "our DFT code", "energy_above_hull_meV_per_atom": 39, "magnetic_order": "antiferromagnetic", "kind_of_order_is_decided_in_this_method": false}, "notes_on_the_results": {"notes": ["Within 1.5 eV of the Fermi level the density of states, per eV and atom and averaged over about 0.1 eV, is highest (3.23) at −1.15 eV. It stays above half of that from −1.63 to −0.63 eV, which reaches beyond those 1.5 eV. Within 1.5 eV of the Fermi level it is lowest (0.23) at +0.40 eV.", "The remaining notes are on the crystal's structure and ground state.", "The magnetic order is undecided, since the lowest states are too close to rank with confidence. DFT often gives a metal weak moments that the real one lacks, so this one's may not be real."]}, "run_times": {"this_property": ["Our DFT code, r²SCAN single point with density of states (16 atoms, 300 k-points, 1,620-point k-mesh for the density of states, spin-polarised): 38 s on 16 vCPUs (AMD EPYC)."]}}